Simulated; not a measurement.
{"formula": "LiSrHg2F8", "space_group": "P-1", "property": "magnetic ground state among collinear orders", "method": {"name": "r²SCAN", "program": "dft", "known_error": "On oxides and halides that come out as metals without a U in our tests, it told rightly whether a magnet has a net moment or is an antiferromagnet in 25 of 44, and gave moments to 32 of 38 that have no magnetic order. Its competing phases and elements may have used any of our builds. Put on one zero, their energies agreed within 0.13 meV per atom in nine of ten, but about one magnetic run in fifty ended in another state."}, "notes": ["The moments are spins alone, and a site's is that within a sphere whose radius is about 0.4 of its atom's shortest bond.", "A label such as F1 counts that element's sites, in the structure's order.", "The values with spin–orbit coupling rest on a further run, with no atom moved and the spins started along c. All the others leave it out.", "Without a U, r²SCAN can turn an insulating oxide or halide with moments into a metal.", "r²SCAN can give a metal moments that are too large, or that the real one lacks, and can choose the wrong order."], "caution": "Some of these results are doubtful; see the notes after them.", "values": {"magnetic_order": "ferromagnetic", "kind_of_order_is_decided_in_this_method": false, "net_moment_μB_per_formula_unit": 1.0, "magnetisation_T": 0.068, "site_moments_μB": {"Hg": 0.16, "F1": 0.06, "F2": 0.1, "F3": 0.12, "F4": 0.07}, "spin_polarisation_at_fermi_level_percent": -100, "whole_band_gap_of_the_insulating_spin_eV": 3.34, "with_spin_orbit": {"sizes_of_spin_moments_μB": {"Hg": 0.16}, "net_spin_moment_μB_per_formula_unit": 0.96}, "without_it_on_the_same_k_points": {"sizes_of_spin_moments_μB": {"Hg": 0.16}, "net_spin_moment_μB_per_formula_unit": 1.0}, "list_of_orders": [{"order": "parallel spins", "energy_meV_per_magnetic_atom": 0}, {"order": "spins opposed in all of the Hg–Hg pairs at 3.62 Å, none at 4.24 Å and all at 5.44 Å", "energy_meV_per_magnetic_atom": 3.6}, {"order": "spins opposed in none of the Hg–Hg pairs at 3.62 Å, none at 4.24 Å and all at 5.44 Å", "energy_meV_per_magnetic_atom": 5.4}, {"order": "spins opposed in none of the Hg–Hg pairs at 3.62 Å, all at 4.24 Å and none at 5.44 Å", "energy_meV_per_magnetic_atom": 5.8}]}, "structure": {"cell": {"a": 4.038, "b": 5.443, "c": 7.823, "alpha": 90.41, "beta": 88.57, "gamma": 86.14}, "sites": [["Li", "1a", 0, 0, 0], ["Sr", "1b", 0, 0, 0.5], ["Hg", "2i", 0.4712, 0.5312, 0.7704], ["F", "2i", 0.0518, 0.8164, 0.7941], ["F", "2i", 0.0518, 0.6654, 0.2864], ["F", "2i", 0.4431, 0.2475, 0.9585], ["F", "2i", 0.4722, 0.2518, 0.4601]], "relaxed_in": "r²SCAN", "starting_structure": "a calculated one from the Alexandria database"}, "ground_state": {"method": "r²SCAN", "program": "dft", "energy_above_hull_meV_per_atom": 61}, "notes_on_the_results": {"notes": ["By their coarse meshes of k-points, the list's energies can be several meV off.", "The polarisation is averaged over about 0.1 eV, and is negative since it favours the minority spin.", "The magnetic order is undecided, since the lowest states are too close to rank with confidence. One of them has opposed spins and no net moment, and the values are for another.", "No state is clearly lower than this one, of those found from 17 collinear starts. The list's distances and energies, per Hg, are from rougher runs with fewer k-points, on the structure relaxed from parallel spins. With the full k-points, and relaxed only where that promised a gain, the best other state lies 3.8 meV per Hg higher. The list leaves out the state without moments, which lies at +41. One rougher run, whose opposed spins are slight within the atomic spheres, ended 3.4 meV per Hg above parallel spins, and isn't counted among the other states.", "The ground state's Fermi level lies about 0.2 eV below a gap of about 2.8 eV, with 1 hole between them for every 12 atoms. It is a half-metal, with its gap in the majority spin."]}}